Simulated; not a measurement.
{"formula": "BiSe2", "space_group": "C2/m", "property": "point defect", "of": {"defect": "interstitial H"}, "method": {"name": "HSE06 supercell at one k-point, with the atoms held where r²SCAN+rVV10 left them after a search in PBEsol, and corrected for its size", "program": "VASP 6.6.1, with our DFT code for the band gap and the permittivities, our DFT code for the step to the valence-band top, and pydefect 0.10.1 for the correction", "known_error": "This sort of defect wasn't checked systematically, but donors' levels deeper than 0.1 eV were 0.3 eV from measured ones on average, and anion vacancies' 0.5 eV. Any check of this hybrid's levels against measurement, here or in the notes, used r²SCAN's step from the supercell's highest filled level to the valence-band top. None was repeated with the hybrid's own step, which is used here. That step is calculated in our DFT code, and is taken to be the same in VASP."}, "notes": ["Charges from +1 to −1 were calculated, in a supercell of 48 atoms whose images lie 11.5 Å apart. There, at one mean-value k-point, away from Γ, VASP relaxed 14 defect structures with PBEsol, and then, with r²SCAN+rVV10, the best at each charge that the defect held. A relaxation stops, often at its first step in the second functional, once it is predicted to gain under 4 meV more in the first or 8 meV in the second, and that gain is counted. One that runs out of steps may have up to 50 meV left. The size correction (after Kumagai and Oba) uses a static permittivity of 13 to 93 by axis.", "Only its likeliest places were calculated, so a lower one may have been missed. Only the nearest neighbours are listed, so longer bonds may be left out.", "The remaining notes are on the crystal's structure and ground state.", "The ground state's two gaps alone don't show whether spin–orbit coupling has inverted the bands.", "Without spin–orbit coupling, the gap in r²SCAN+rVV10 of a compound of Pb, Bi or Po can be far wider than the real one, as it is in PbTe and Bi₂Te₃.", "With spin–orbit coupling a gap in r²SCAN+rVV10 is usually too narrow, unless the bands are inverted, so it needn't be nearer the real one than the gap without."], "caution": "The crystal's structure or ground state is in some doubt; see the notes after the results.", "structure": {"cell": {"a": 11.213, "b": 4.103, "c": 8.035, "beta": 107.4}, "sites": [["Bi", "4i", 0.1013, 0, 0.3275], ["Se", "4i", 0.351, 0, 0.3911], ["Se", "4i", 0.3903, 0, 0.9299]], "relaxed_in": "r²SCAN+rVV10", "starting_structure": "a calculated one from the Alexandria database"}, "values": {"host_band_gap_eV": 1.03, "stable_charges": [1, -1], "transition_levels": [{"charges": "+1/-1", "above_valence_band_eV": 0.66, "below_conduction_band_eV": 0.37}]}, "ground_state": {"method": "r²SCAN+rVV10", "program": "our DFT code", "energy_above_hull_meV_per_atom": 37, "magnetic_order": "none"}, "notes_on_the_results": {"notes": ["VASP then ran HSE06 on three of the defect's structures and on the perfect cell, with the atoms held. Those are the states that were stable in r²SCAN or might become so, and the hybrid hasn't tested any other charge. The valence-band top is the perfect cell's highest level, moved by HSE06's own step from its k-point to the true top, and the gap of 1.0 eV is HSE06's by our DFT code. These values leave out spin–orbit coupling, which narrows the ground state's gap by 0.50 eV. The step from the perfect cell's highest filled level to the valence-band top is 0.32 eV, by two HSE06 runs in our DFT code on r²SCAN+rVV10's structures: the perfect supercell at its one k-point, and the crystal's own cell on a k-mesh. Having only one k-point shifts that level, usually downwards through the exact exchange, and counting the step from it cancels that error.", "As the Fermi level rises through the gap, the defect's charge goes from +1 to −1. (+1/−1) lies 0.66 eV above the valence-band top and 0.37 eV below the conduction-band bottom. It takes more than one electron at once (negative U), and there the charge 0 lies 0.37 eV higher by a hydrogen-like estimate.", "Counting from the valence-band top, the study from r²SCAN+rVV10's energies, in the same gap, has (+1/−1) at 0.57 eV.", "At a charge of +1, it has 1 Se at 1.48 Å. At a charge of −1, it has 1 Se at 1.50 Å.", "The remaining notes are on the crystal's structure and ground state.", "The crystal's relaxation moved far from the starting structure.", "The crystal's relaxation began in space group P-1 with 6 atoms in the primitive cell, and ended within 0.03 Å of the higher symmetry of space group C2/m.", "Another structure of this formula, one from the Materials Project in space group C2/m too but with its atoms arranged differently, lies 22 meV per atom below the crystal."]}, "run_times": {"this_property": ["Our DFT code, r²SCAN single point, 2 runs (6 atoms): 9 s (64 k-points) and 16 s (216 k-points) on 4 vCPUs (AMD EPYC).", "Our DFT code, r²SCAN single point with band energies (6 atoms, 160 k-points, bands at 371 k-points): 13 s on 16 vCPUs (AMD EPYC).", "Our DFT code, r²SCAN single point with band energies, 4 runs (6 atoms, 160 k-points): from 15 s (bands at 45 k-points) to 19 s (bands at 15 k-points) on 4 vCPUs (AMD EPYC), summing to 71 s.", "Our DFT code, HSE06 single point with band energies (6 atoms, 105 k-points, bands at 8 k-points): 3.0 min on 16 vCPUs (AMD EPYC).", "Our DFT code, r²SCAN single point with band energies (6 atoms, 120 k-points, bands at 4 k-points): 11 s on 4 vCPUs (AMD EPYC).", "Our DFT code, r²SCAN DFPT Γ-point phonons, permittivity and Born charges with their ground state (6 atoms, 160 k-points, 972-point k-mesh for the density and further k-points of its own for the field's response): 88 s on 16 vCPUs (AMD EPYC).", "pydefect, finite-size charge corrections, 19 runs: 2 to 3 s each on 4 vCPUs (AMD EPYC), summing to 55 s.", "Our DFT code, HSE06 single point of the perfect supercell for the step to the valence-band top (48 atoms, 1 k-point): 16 s on 16 vCPUs (Intel Xeon).", "Our DFT code, HSE06 single point with band edges for the step to the valence-band top (6 atoms, 140 k-points): 13 s on 16 vCPUs (Intel Xeon).", "Its runs, timed or not, include those on the perfect crystal, and the semilocal search for the defect's structures."]}}